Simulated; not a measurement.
{"formula": "RuIr", "space_group": "P-6m2", "property": "electric field gradients and quadrupole couplings", "method": {"name": "r²SCAN", "program": "dft", "known_error": "These runs use's own PAW data, which differ from the ground state's."}, "notes": ["The gradients are for atoms at rest. Vzz is the tensor's principal value of largest size. A coupling is the size of eQVzz/h, for the isotope's tabulated quadrupole moment Q (Stone, IAEA, INDC(NDS)-0833, 2021).", "Spin–orbit coupling is left out, which can move the gradients at and beside Ir. In our tests it moved some heavy elements' by next to nothing, and Bi's in Bi₂Se₃ by over half."], "caution": "Some of these results are doubtful; see the notes after them.", "values": {"sites": {"Ru": {"Vzz_1e21_V_per_m2": null}, "Ir": {"Vzz_1e21_V_per_m2": -1.25, "asymmetry": 0.0, "Vzz_axis": "along c", "isotope": "191Ir", "quadrupole_coupling_size_MHz": 24.7, "highest_NQR_line_MHz": 12.3}}}, "structure": {"cell": {"a": 2.721, "c": 4.322}, "sites": [["Ru", "1a", 0, 0, 0], ["Ir", "1d", "1/3", "2/3", 0.5]], "relaxed_in": "r²SCAN", "starting_structure": "a calculated one from the Materials Project"}, "ground_state": {"method": "r²SCAN", "program": "dft", "energy_above_hull_meV_per_atom": 21, "magnetic_order": "none"}, "notes_on_the_results": {"notes": ["In 10²¹ V/m², Vzz comes out as +0.53 (asymmetry 0.00) at Ru. That isn't given as a value, since it changes much with the k-points.", "By Löwdin's projections in the DFT code, Ir's d orbitals hold 7.81 electrons, and dxy + dx²−y² − (dxz + dyz)/2 − dz² is +0.03, with z along the axis of Vzz. These counts move charge from anions to cations, so they compare only between sites with like neighbours, and to about 0.03 electron. A positive imbalance makes Vzz more positive, but uneven p orbitals, which aren't counted, often outweigh it.", "The gradient at Ir is less sure than the known error says.", "The remaining notes are on the crystal's structure and ground state.", "The crystal lies 21 meV per atom above another structure of this formula, one from our own calculations in space group Pmma."]}, "run_times": {"this_property": ["r²SCAN single point with electric field gradients (2 atoms, 43,706 k-points): 40 s on 4 vCPUs (Intel Xeon).", "r²SCAN single point with electric field gradients on a coarser k-mesh as a check (2 atoms, 17,100 k-points): 22 s on 4 vCPUs (Intel Xeon).", "r²SCAN single point (2 atoms, 8,640 k-points): 9 s on 4 vCPUs (Intel Xeon).", "Together these used 4.7 vCPU-minutes."]}}